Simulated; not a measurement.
{"formula": "CaSbF5", "space_group": "C2/c", "property": "orbital make-up of the electronic states", "method": {"name": "r²SCAN, with Löwdin's projections of the states", "program": "our DFT code", "known_error": "In our tests on 61 crystals, our DFT code and VASP agreed within 0.05 eV on a centre and 1 point on a share nine times in ten, but another choice of orbitals often changes a share by 10 to 60% of itself, and typically moves a centre by 0.1 eV, or by 0.3 for an early metal's d and 0.7 for a metal's p."}, "notes": ["Our DFT code projects the states on free atoms' orbitals, made orthogonal by Löwdin's method, and our own script averages over energy, so counts and shares are approximate.", "A shell's centre is the mean energy of the middle 80% of its filled states, over all its element's atoms, and its marks are the means around their 10% and 90% points. Its count includes its share of the bonds, so a formally empty shell has one too.", "What a shell has below the lowest energy that is counted, as in the 2s bands of N, O and F, is left out, so its count can be short.", "Energies are from the valence-band top, and states are counted down to −12 eV, or −17 for Sb 5s. A shell may have gaps between its marks, so its centre is a mean and needn't be a level. Weight in a distant band can pull a mark far out, and the centre too.", "The shares of the highest filled and the lowest empty state are means over any states that are degenerate with them. Those within 0.3 eV can differ, since a flatter band nearby can outweigh that state.", "The rest of the states lies in shells that aren't named, such as most elements' outer s, or in no orbital, as between the atoms. Most metals' empty p shells aren't projected on, so their neighbours' counts and shares take in part of that weight.", "The empty d shell of Ca is projected on for the shares, and not for the counts.", "The d shell of Ca is wide enough to take in part of the neighbours' states, so its weight in the filled states can be too high.", "These states are calculated without spin–orbit coupling, which would split Sb 5p.", "The remaining notes are on the crystal's structure and ground state.", "The gap of a halide in r²SCAN is typically 25 to 35% too narrow, by our tests."], "values": {"filled_shells": {"Sb 5s": {"electrons_per_atom": 1.8, "centre_eV": -5.71, "lower_mark_eV": -9.5, "upper_mark_eV": -0.3}, "Sb 5p": {"electrons_per_atom": 1.0, "centre_eV": -5.63, "lower_mark_eV": -6.7, "upper_mark_eV": -4.3}, "F 2p": {"electrons_per_atom": 5.7, "centre_eV": -4.14, "lower_mark_eV": -6.0, "upper_mark_eV": -3.0}}, "shares_within_0.3_eV_of_the_valence_band_top_percent": {"F 2p": 55, "Sb 5s": 39, "Ca 3d": 2, "Sb 5p": 1, "the rest": 3}, "shares_within_0.3_eV_of_the_conduction_band_bottom_percent": {"Sb 5p": 73, "F 2p": 16, "Ca 3d": 3, "the rest": 7}, "shares_of_the_highest_filled_state_percent": {"F 2p": 57, "Sb 5s": 40, "Ca 3d": 1, "the rest": 2}, "shares_of_the_lowest_empty_state_percent": {"Sb 5p": 75, "F 2p": 15, "Ca 3d": 3, "the rest": 7}}, "structure": {"cell": {"a": 9.559, "b": 7.002, "c": 8.188, "beta": 114.83}, "sites": [["Ca", "4e", 0, 0.4687, 0.25], ["Sb", "4a", 0, 0, 0], ["F", "4e", 0, 0.1317, 0.25], ["F", "8f", 0.0108, 0.3111, 0.9615], ["F", "8f", 0.2454, 0.0269, 0.6304]], "relaxed_in": "r²SCAN", "starting_structure": "a calculated one from the Materials Project"}, "ground_state": {"method": "r²SCAN", "program": "our DFT code", "energy_above_hull_meV_per_atom": 164, "magnetic_order": "none"}, "notes_on_the_results": {"notes": ["The remaining notes are on the crystal's structure and ground state.", "Another structure of this formula, one from the Materials Project in space group Cmcm, lies 153 meV per atom below the crystal."]}, "run_times": {"this_property": ["Our DFT code, r²SCAN single point with density of states, 2 runs (14 atoms, 100 k-points, 800-point k-mesh for the density of states): 29 to 35 s each on 16 vCPUs (Intel Xeon).", "Of these, the runs added for the analysis of the shells (methods run: r²SCAN) used 7.7 vCPU-minutes.", "Of these, the runs added for the analysis of the band edges (methods run: r²SCAN) used 9.3 vCPU-minutes.", "A calculation may also rest on runs that weren't added for it."]}}